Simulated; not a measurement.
{"property": "the formation energy and dipole of a step, from a vicinal face", "crystal": "fcc Rh", "terrace": "(111)", "step": "the open step along [11-2]", "vicinal_face": "(354)", "PBEsol_sizes_ang": {"terraces' width": 10.67, "step's period": 4.62, "step's height": 2.18}, "series": ["The open step along [11-2] on Rh(111), by the terraces' width", "The open step along [11-2] between (111) terraces, on the (354) faces of fcc crystals, by the crystal"], "method": "Plane-wave PAW DFT in VASP 6.6.1, in r²SCAN+rVV10, PBEsol, RPBE and LDA, with the dataset Rh (made for PBE), a cutoff of 400 eV and 0.3 eV of first-order Methfessel–Paxton smearing, from which the energies are extrapolated to none. In rVV10, b is 11.95. PBEsol relaxed the atoms, keeping their symmetry, until no force passed 0.009 eV/Å, with rough real-space projectors and 16 k-points in the whole zone. Each method's energy is a single point on that structure, stretched to the method's own bulk lattice, on 76 k-points in PBEsol and as dense a mesh in the others. Each slab's energy includes a small correction for the truncation of its Ewald sum. The runs have no spin. There is no spin–orbit, zero-point or thermal term. No reconstruction was tried, though some real faces and edges have one.", "definitions": "A vicinal face is a regular staircase of terraces and steps, each one layer high. The step's energy is the face's energy less that of its terraces, for each period or length of step, so it includes the steps' interaction at this spacing. The terraces' part is read from a straight line through the energies of relaxed flat slabs of 4 to 12 layers, whose single points have 1764 k-points, at as many Rh atoms for the area projected on the terrace. That fit, and the mean that gives the terrace's work function, weight the thicker slabs more. The dipole is the fall in the work function from the flat terrace's, times the face's area for each period of step and the vacuum's permittivity, and is positive with its positive end outward. Each slab was cut from the bulk crystal with a centre of inversion, so that its two faces are alike, and no atom is held. Lengths are in Å, and atoms are listed from the outermost in. Neighbours are those within 3.20 Å as cut. An atom's move and the mean change in its distances to them are from the slab as cut. Its d centre is the mean energy of its filled d states, relative to the Fermi level.", "known_errors": "This method missed our check against 13 measured step energies, some of which are free energies at high temperature. r²SCAN+rVV10's median error was 17% (PBEsol 11%, LDA 14%, RPBE 41%), within our mark of 20%, but only 61% of clearly different pairs came in the right order, where we asked for 80%. Its eight values on Cu, Ag, Pt and Pb were all within 20%, and two on TiN(100) within 31%. On Nb(110) it was five times the measured value, whose surface probably held oxygen. Its dipoles were 28% under the measured one on Cu(111), and 76% under on Pt(111). In PBEsol tests, steps' energies on Cu(111), Cu(100), Ru(0001), Mo(110) and Ir(111) stayed within ±1.5% in slabs 16 to 24 Å thick. Al's were up to 17% higher at 18 Å than at 24 Å with a denser k-mesh and wider smearing, and their dipoles were up to 3.5 times as large, or of the other sign. From 24 to 36 Å, four of Al's then stayed within ±3%, though their dipoles still moved by 10 to 28%. One on Ir(110) varied by ±9% from 18 to 30 Å, one on Pb(100) by ±10% from 18 to 24 Å, and one on Pb(111) by ±13% from 18 to 36 Å. On wide terraces of Cu and Ag, a k-mesh 1.7 times as dense each way moved them by 1 to 3%. Relaxing in each method moved those on Cu, Ru, Mo and TiN(100) by at most 0.5%. None of 13 steps found a lower structure when shaken in a cell twice as long.", "step_energy_meV_per_period": {"r²SCAN+rVV10": 1059, "PBEsol": 1085, "RPBE": 849, "LDA": 1147}, "step_energy_meV_per_ang": {"r²SCAN+rVV10": 227.9, "PBEsol": 234.7, "RPBE": 180.2, "LDA": 249.4}, "agreement": "The methods agree on its sign, and their range is 29% of their mean.", "changes_in_PBEsol's_energy_per_period_in_numerical_checks": {"a slab about 13 Å thick in place of 18": "-20 meV (2%)", "a k-mesh about 1.25 times as coarse each way": "+9 meV (1%)", "the two flat slabs of the nearest thicknesses in place of the line through all": "-6 meV (1%)"}, "trial_with_spin": "In r²SCAN+rVV10, on the relaxation's k-mesh and begun with 1 μB on each transition-metal atom, the thinner slab kept up to 0.76 μB on an atom, and changed in energy by -22 meV for each period of step, with its terrace and all that lies beneath.", "vicinal_face's_surface_energy_J_per_m2": {"r²SCAN+rVV10": 2.895, "PBEsol": 2.74, "RPBE": 2.04, "LDA": 2.939}, "vicinal_face's_work_function_eV": {"r²SCAN+rVV10": 4.95, "PBEsol": 5.01, "RPBE": 4.71, "LDA": 5.27}, "step_dipole_debye_per_period": {"r²SCAN+rVV10": 0.379, "PBEsol": 0.369, "RPBE": 0.348, "LDA": 0.359}, "change_in_PBEsol's_dipole_on_the_thinner_slab": "+0.015 debye (4%)", "in_PBEsol": {"missing_neighbours_per_period_beyond_the_terraces'": 4.0, "estimate_from_the_terrace's_energy_and_square_roots_of_neighbour_counts_meV_per_period": 1434, "fall_in_the_step's_energy_by_relaxation_meV_per_period": 152, "slab": {"face": "(354)", "atoms": {"Rh": 66}, "thickness_in_the_terrace's_layers": 8.3, "cell_ang": [[4.622, 0.0, 0.0], [-1.541, 10.895, 0.0], [0.0, 0.0, 29.3]], "upper_face's_atoms_that_lack_neighbours": ["Rh at 1.17 9.72 23.18; 6 neighbours; moved by +0.01 -0.09 -0.14; bonds -2.7%; d centre -2.21 eV", "Rh at -1.15 8.47 22.96; 8 neighbours; moved by +0.01 -0.03 -0.10; bonds -1.3%; d centre -2.49 eV", "Rh at 1.16 7.18 22.71; 9 neighbours; moved by +0.01 -0.01 -0.08; bonds -1.0%; d centre -2.60 eV", "Rh at 3.47 5.87 22.45; 9 neighbours; moved by +0.00 -0.01 -0.07; bonds -0.8%; d centre -2.58 eV", "Rh at 1.16 4.59 22.20; 9 neighbours; moved by +0.00 +0.02 -0.06; bonds -0.7%; d centre -2.59 eV", "Rh at 3.46 3.29 21.94; 9 neighbours; moved by +0.00 +0.02 -0.05; bonds -0.7%; d centre -2.58 eV", "Rh at 1.14 1.98 21.69; 9 neighbours; moved by -0.01 +0.02 -0.03; bonds -0.6%; d centre -2.58 eV", "Rh at 3.46 0.67 21.48; 10 neighbours; moved by -0.01 +0.02 +0.03; bonds -0.2%; d centre -2.71 eV", "Rh at -0.40 10.28 21.22; 11 neighbours; moved by -0.02 +0.04 +0.03; bonds -0.2%; d centre -2.92 eV"]}}, "terrace's_surface_energy_J_per_m2": {"r²SCAN+rVV10": 2.615, "PBEsol": 2.445, "RPBE": 1.817, "LDA": 2.623}, "terrace's_work_function_eV": {"r²SCAN+rVV10": 5.23, "PBEsol": 5.29, "RPBE": 4.96, "LDA": 5.54}, "bulk_lattices_ang": {"r²SCAN+rVV10": {"a": 3.795}, "PBEsol": {"a": 3.774}, "RPBE": {"a": 3.848}, "LDA": {"a": 3.754}}, "doubts": ["Some of these results are doubtful; see the notes after them."], "notes_on_the_results": {"doubts": ["In r²SCAN+rVV10, spin lowers the thinner slab by 22 meV for each period of step, so that method's values, which are without spin, aren't of its lowest state. The other methods weren't tried with spin."]}, "run_times": ["r²SCAN+rVV10 fit of a bulk lattice, in VASP (1 atoms): 94 s on 16 vCPUs (AMD EPYC).", "PBEsol fit of a bulk lattice, in VASP (1 atoms): 28 s on 16 vCPUs (Intel Xeon).", "RPBE fit of a bulk lattice, in VASP (1 atoms): 28 s on 16 vCPUs (AMD EPYC).", "LDA fit of a bulk lattice, in VASP (1 atoms): 46 s on 16 vCPUs (AMD EPYC).", "PBEsol relaxation of a slab, in VASP, 2 runs (48 to 66 atoms): 554 to 1,181 s each on 32 vCPUs (AMD EPYC, Intel Xeon).", "r²SCAN+rVV10 single point of a slab, in VASP, 3 runs (48 to 66 atoms): 428 to 7,299 s each on 32 vCPUs (AMD EPYC, Intel Xeon).", "PBEsol relaxation of a slab, in VASP, 9 runs (4 to 12 atoms): 37 to 351 s each on 16 vCPUs (AMD EPYC).", "r²SCAN+rVV10 single point of a slab, in VASP, 10 runs (4 to 12 atoms): 109 to 976 s each on 16 vCPUs (AMD EPYC, Intel Xeon).", "PBEsol single point of a slab, in VASP, 3 runs (48 to 66 atoms): 1,990 to 4,174 s each on 32 vCPUs (AMD EPYC).", "PBEsol single point of a slab, in VASP, 9 runs (4 to 12 atoms): 33 to 342 s each on 16 vCPUs (AMD EPYC).", "RPBE single point of a slab, in VASP (66 atoms): 5,290 s on 32 vCPUs (AMD EPYC).", "RPBE single point of a slab, in VASP, 9 runs (4 to 12 atoms): 57 to 379 s each on 16 vCPUs (AMD EPYC, Intel Xeon).", "LDA single point of a slab, in VASP (66 atoms): 4,055 s on 32 vCPUs (AMD EPYC).", "LDA single point of a slab, in VASP, 9 runs (4 to 12 atoms): 38 to 440 s each on 16 vCPUs (AMD EPYC)."]}